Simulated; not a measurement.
{"formula": "CrSe2", "space_group": "R3m", "property": "electric field gradients and quadrupole couplings", "method": {"name": "r²SCAN+rVV10", "program": "dft", "known_error": "In our tests on 74 crystals, none a known magnet or with a U, 83 quadrupole couplings lay typically 10% from the measured ones, but small ones can be far off, and in four salts with nearly degenerate d orbitals Fe's Mössbauer splittings were mostly 1.6 to 3 times too large."}, "notes": ["The gradients are for atoms at rest. Vzz is the tensor's principal value of largest size. A coupling is the size of eQVzz/h, for the isotope's tabulated quadrupole moment Q (Stone, IAEA, INDC(NDS)-0833, 2021). A site's number counts its element's sites in the structure's order.", "The gradients are those of the magnetic state, whose order, uneven filling of the orbitals or slight distortion can give a site a gradient or an asymmetry that the structure's symmetry forbids. Where it makes a site's atoms differ, the largest is given. An NQR line leaves out the hyperfine field of that order, which would split it.", "The remaining notes are on the crystal's structure and ground state.", "Without a U, the gap in r²SCAN+rVV10 of a compound with moments on an open d shell can be several times too narrow.", "r²SCAN+rVV10 can choose the wrong magnetic order, or give one to a crystal that really has none."], "caution": "The crystal's structure or ground state is in some doubt; see the notes after the results.", "structure": {"cell": {"a": 3.302, "c": 19.253}, "sites": [["Cr", "3a", 0, 0, 0], ["Se", "3a", 0, 0, 0.252], ["Se", "3a", 0, 0, 0.4148]], "relaxed_in": "r²SCAN+rVV10", "starting_structure": "a guess, made by putting other elements into another crystal's structure, and relaxing or resizing it with learned potentials"}, "values": {"sites": {"Cr": {"Vzz_1e21_V_per_m2": -4.29, "asymmetry": 0.72, "Vzz_axis": "along c", "isotope": "53Cr", "quadrupole_coupling_size_MHz": 15.6, "highest_NQR_line_MHz": 8.43}, "Se1": {"Vzz_1e21_V_per_m2": -12.3, "asymmetry": 0.14}, "Se2": {"Vzz_1e21_V_per_m2": -12.1, "asymmetry": 0.15}}}, "ground_state": {"method": "r²SCAN+rVV10", "program": "dft", "energy_above_hull_meV_per_atom": 151, "magnetic_order": "antiferromagnetic", "kind_of_order_is_decided_in_this_method": false}, "notes_on_the_results": {"notes": ["By Löwdin's projections, Cr's d orbitals hold 4.98 electrons, and dxy + dx²−y² − (dxz + dyz)/2 − dz² is −0.06, with z along the axis of Vzz. These counts move charge from anions to cations, so they compare only between sites with like neighbours, and to about 0.03 electron. A positive imbalance makes Vzz more positive, but uneven p orbitals, which aren't counted, often outweigh it.", "The remaining notes are on the crystal's structure and ground state.", "Another structure of this formula, one from the Materials Project in space group P-3m1, lies 107 meV per atom below the crystal.", "The magnetic order is undecided, since the states that were compared may fill their orbitals differently.", "In its magnetic order, a distortion strains the crystal by up to 0.8% and shifts atoms by up to 0.01 Å, which is averaged out in the structure that is given."]}, "run_times": {"this_property": ["r²SCAN+rVV10 single point with electric field gradients (12 atoms, 168 k-points, spin-polarised): 47 s on 16 vCPUs (AMD EPYC).", "r²SCAN+rVV10 single point (12 atoms, 168 k-points, spin-polarised): 57 s on 16 vCPUs (AMD EPYC).", "Together these used 28 vCPU-minutes."]}}